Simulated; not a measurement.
{"formula": "C14H24N6Rb2", "space_group": "P-1", "property": "spin–orbit splittings at the band edges", "method": {"name": "r²SCAN with spin–orbit coupling", "program": "dft", "known_error": "In our tests on 11 semiconductors with no atom heavier than tellurium, r²SCAN's split-off energies were typically 5% under the measured ones (in Carrier and Wei, arXiv:cond-mat/0403409), while its gaps are usually too narrow, and its spin splittings have had only one test against measurement (Sakano et al., arXiv:1205.3005)."}, "notes": ["The bands, and so the gap, were made self-consistent with spin–orbit coupling, with no atom moved.", "The crystal has an inversion, which with time reversal keeps every level twofold, so no band's spins are split.", "Coordinates of k are in the reciprocal axes of the conventional cell."], "caution": "The crystal's structure or ground state is in some doubt; see the notes after the results.", "values": {"r²SCAN_gap_without_the_coupling_eV": 0.78, "r²SCAN_gap_with_the_coupling_eV": 0.78, "valence_top_at": "zone-boundary point k = (0, 0, 0.5)", "conduction_bottom_at": "near k = (0.25, 0.08, 0.08)", "valence_spin_splitting_meV": 0, "valence_spin_splitting_coefficient_α_eV_Å": 0, "conduction_spin_splitting_meV": 0, "conduction_spin_splitting_coefficient_α_eV_Å": 0}, "structure": {"cell": {"a": 6.09, "b": 7.524, "c": 9.383, "alpha": 97.3, "beta": 98.8, "gamma": 104.29}, "sites": [["Rb", "2i", 0.0435, 0.2368, 0.0239], ["C", "2i", 0.1657, 0.5042, 0.7341], ["C", "2i", 0.1897, 0.9862, 0.3473], ["C", "2i", 0.2515, 0.4164, 0.6242], ["C", "2i", 0.3951, 0.1124, 0.3034], ["C", "2i", 0.4406, 0.5975, 0.1852], ["C", "2i", 0.4556, 0.4863, 0.9253], ["C", "2i", 0.4624, 0.3705, 0.6694], ["N", "2i", 0.0323, -0.002, 0.7298], ["N", "2i", 0.2546, 0.544, 0.8768], ["N", "2i", 0.4112, 0.0558, 0.1503], ["H", "2i", 0.0077, 0.5463, 0.7024], ["H", "2i", 0.0639, 0.8803, 0.6813], ["H", "2i", 0.1603, 0.105, 0.7129], ["H", "2i", 0.1693, 0.3962, 0.5105], ["H", "2i", 0.2082, 0.018, 0.4668], ["H", "2i", 0.1926, 0.8409, 0.3212], ["H", "2i", 0.2786, 0.6296, 0.1509], ["H", "2i", 0.3813, 0.2559, 0.3169], ["H", "2i", 0.4709, 0.9404, 0.1432], ["H", "2i", 0.4485, 0.8848, 0.6191], ["H", "2i", 0.4516, 0.6858, 0.4115], ["H", "2i", 0.4661, 0.8418, 0.8771]], "relaxed_in": "r²SCAN+rVV10", "starting_structure": "a measured one from the Crystallography Open Database"}, "ground_state": {"method": "r²SCAN+rVV10", "program": "dft", "energy_above_hull_meV_per_atom": 134, "magnetic_order": "none"}, "notes_on_the_results": {"notes": ["Without the coupling, neither edge is a threefold level that lies clear of the other bands, so no split-off energy is given.", "The remaining notes are on the crystal's structure and ground state.", "Its volume ends 5% smaller than in the measured structure from which it began. The calculation leaves out thermal and zero-point expansion.", "At its size, the gap in r²SCAN+rVV10 is typically 20 to 40% too narrow, by our tests, and can be under half the real one."]}, "run_times": {"this_property": ["r²SCAN single point, 2 runs (46 atoms): 6 s (24 k-points) and 17 s (112 k-points) on 16 vCPUs (AMD EPYC).", "r²SCAN single point with band energies, 3 runs (46 atoms, 60 k-points): from 9 s (bands at 15 k-points) to 20 s (bands at 215 k-points) on 16 vCPUs (AMD EPYC), summing to 42 s.", "r²SCAN+SOC single point with band energies (46 atoms, 48 k-points, with a search for the band edges over many further k-points): 32 s on 16 vCPUs (AMD EPYC).", "Together these used 26 vCPU-minutes."]}}